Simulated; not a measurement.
{"formula": "Gd2Zr2O7", "space_group": "C2/m", "property": "phonon spectrum", "method": {"name": "harmonic phonons by finite displacements in r²SCAN", "program": "The DFT code for the forces and phonopy 4.13 for the interpolation, with our own scripts for the force constants and sums", "known_error": "In our tests of r²SCAN on magnetic insulators, mostly with a U, the highest optical frequency at Γ, without any longitudinal shift, was typically 1% from the measured one and at worst 35% (17 crystals), and the entropy, which lacks the spins' part, up to 22% too low (4)."}, "notes": ["The force constants are from frozen waves at 6 distinct wavevectors, on a superlattice that is at least 11 Å across.", "The LO–TO splitting is from Born charges and ε∞ found by perturbation theory with PBEsol, on the crystal as relaxed in PBEsol, so the longitudinal modes and the highest frequency are less sure than the rest.", "The optical frequencies at Γ are without the shift of the longitudinal modes.", "The sums over the modes are given whether or not the crystal survives to each temperature, and leave out anharmonicity, thermal expansion and the spins' part.", "An instability between the calculated wavevectors could be missed, as could a weak one to a uniform strain.", "The Debye temperature is that of a Debye spectrum with the same mean frequency, and can lie far from the usual one, which rests on the sound waves.", "Wavevectors q are in the reciprocal axes of the conventional cell. After ≡ comes the shortest equivalent one.", "The remaining notes are on the crystal's structure and ground state.", "The gap in r²SCAN is typically 20 to 30% too narrow, by our tests.", "r²SCAN can choose the wrong magnetic order, or give one to a crystal that really has none."], "caution": "Some of these results are doubtful; see the notes after them.", "values": {"has_imaginary_modes": false, "highest_frequency_cm-1": 881, "optical_frequencies_at_gamma_cm-1": [73, 111, 117, 131, 136, 142, 156, 179, 213, 216, 226, 240, 273, 281, 302, 306, 320, 321, 338, 363, 382, 442, 487, 502, 570, 594, 600, 624, 743, 816], "highest_longitudinal_frequency_at_gamma_cm-1": 881, "frequencies_at_zone_boundary_cm-1": {"q = (1/2, 1/2, 0)": [32, 78, 84, 98, 117, 122, 124, 146, 146, 161, 178, 206, 217, 230, 248, 264, 266, 289, 317, 319, 337, 355, 394, 397, 429, 485, 537, 565, 602, 630, 698, 728, 870], "q = (0, 0, 1/2)": [45, 56, 80, 93, 107, 116, 118, 143, 164, 175, 176, 207, 212, 232, 245, 253, 282, 286, 296, 311, 328, 340, 411, 414, 422, 460, 546, 579, 610, 618, 720, 751, 821], "q = (1, 0, 1/2) ≡ (0, 1, 1/2)": [48, 70, 93, 103, 104, 106, 127, 135, 137, 149, 151, 202, 213, 235, 249, 254, 282, 305, 319, 338, 340, 363, 408, 426, 434, 448, 533, 544, 567, 635, 712, 735, 823], "q = (1/2, 1/2, 1/2)": [66, 77, 88, 102, 115, 120, 122, 138, 154, 155, 178, 204, 209, 225, 253, 263, 271, 298, 310, 323, 350, 351, 414, 418, 424, 448, 530, 546, 583, 670, 688, 726, 850], "q = (1, 0, 0) ≡ (0, 1, 0)": [73, 77, 95, 99, 104, 113, 143, 146, 156, 164, 168, 197, 222, 229, 233, 267, 270, 283, 296, 298, 375, 381, 386, 393, 429, 450, 517, 565, 619, 623, 733, 742, 824]}, "dispersion_cm-1": {"(ζ, 0, 0)": {"ζ = 0": [0, 0, 0, 73, 111, 118, 131, 136, 143, 156, 179, 213, 217, 226, 243, 273, 281, 302, 320, 321, 334, 338, 382, 442, 445, 487, 560, 570, 600, 624, 633, 743, 877], "ζ = 1/2*": [70, 74, 76, 93, 109, 112, 123, 138, 149, 162, 177, 213, 227, 228, 240, 267, 274, 282, 316, 320, 333, 357, 389, 415, 449, 465, 533, 572, 595, 634, 686, 734, 872], "ζ = 1": [73, 77, 95, 99, 104, 113, 143, 146, 156, 164, 168, 197, 222, 229, 233, 267, 270, 283, 296, 298, 375, 381, 386, 393, 429, 450, 517, 565, 619, 623, 733, 742, 824]}, "(0, ζ, 0)": {"ζ = 0": [0, 0, 0, 73, 111, 117, 136, 142, 142, 156, 180, 213, 216, 232, 240, 273, 281, 302, 306, 321, 338, 345, 363, 382, 442, 502, 521, 570, 594, 624, 742, 743, 816], "ζ = 1/2*": [32, 42, 67, 103, 114, 116, 129, 148, 152, 159, 181, 196, 219, 231, 239, 259, 282, 291, 299, 311, 349, 367, 372, 389, 436, 483, 507, 581, 600, 624, 737, 744, 821], "ζ = 1": [73, 77, 95, 99, 104, 113, 143, 146, 156, 164, 168, 197, 222, 229, 233, 267, 270, 283, 296, 298, 375, 381, 386, 393, 429, 450, 517, 565, 619, 623, 733, 742, 824]}, "(0, 0, ζ)": {"ζ = 0": [0, 0, 0, 73, 111, 124, 131, 136, 144, 156, 179, 213, 218, 226, 265, 273, 281, 302, 310, 320, 321, 338, 365, 382, 442, 487, 561, 570, 600, 624, 723, 743, 817], "ζ = 1/4*": [26, 44, 67, 72, 106, 116, 130, 146, 148, 163, 183, 208, 223, 232, 239, 268, 280, 294, 307, 312, 331, 334, 387, 393, 435, 477, 552, 576, 604, 622, 721, 747, 819], "ζ = 1/2": [45, 56, 80, 93, 107, 116, 118, 143, 164, 175, 176, 207, 212, 232, 245, 253, 282, 286, 296, 311, 328, 340, 411, 414, 422, 460, 546, 579, 610, 618, 720, 751, 821]}}, "density_of_states": {"bin_width_cm-1": 50, "percent_of_modes": [2, 9, 15, 7, 11, 9, 10, 5, 7, 3, 3, 5, 3, 2, 5, 0, 2, 1]}, "mean_frequency_cm-1": 322, "mean_frequency_by_element_cm-1": {"Gd": 139, "Zr": 247, "O": 397}, "debye_temperature_of_the_mean_frequency_K": 618, "widest_gap_cm-1": 65, "branch_groups": [{"branches": 32, "range_cm-1": [0, 751], "kinetic_energy_percent": {"O": 63, "Gd": 19, "Zr": 19}}, {"branches": 1, "range_cm-1": [816, 881], "kinetic_energy_percent": {"O": 96}}], "zero_point_energy_meV_per_atom": 60.0, "vibrational_free_energy_meV_per_atom": {"50 K": 60, "100 K": 57, "200 K": 46, "298 K": 26, "600 K": -71, "1000 K": -257}, "vibrational_entropy_J_per_K_mol_atoms": {"50 K": 2.0, "100 K": 6.6, "200 K": 15.6, "298 K": 22.9, "600 K": 38.1, "1000 K": 50.4}, "isochoric_heat_capacity_J_per_K_mol_atoms": {"50 K": 4.0, "100 K": 9.5, "200 K": 16.4, "298 K": 19.8, "600 K": 23.3, "1000 K": 24.3}, "isochoric_specific_heat_at_298_K_J_per_g_K": 0.358, "mean_on_site_force_constant_N_per_m": {"Gd": 231, "Zr": 459, "O": 189}, "rms_displacement_along_one_axis_at_298_K_Å": null, "rms_displacement_along_one_axis_at_0_K_Å": null, "rms_displacement_by_axis_at_298_K_Å": null}, "measured": ["Measured on Gd2Zr2O7 (Fd-3m): Debye temperature 513.3 K (from elastic constants, ultrasonic pulse-echo).", "Measured on Gd2Zr2O7 (Fd-3m): Debye temperature 513 K."], "structure": {"cell": {"a": 7.002, "b": 9.578, "c": 5.59, "beta": 99.97}, "sites": [["Gd", "4g", 0, 0.3083, 0], ["Zr", "4i", 0.256, 0, 0.4012], ["O", "2c", 0, 0, 0.5], ["O", "4i", 0.4423, 0, 0.7279], ["O", "8j", 0.2327, 0.1719, 0.2023]], "relaxed_in": "r²SCAN", "starting_structure": "a calculated one from the Alexandria database"}, "ground_state": {"method": "r²SCAN", "program": "dft", "energy_above_hull_meV_per_atom": 117, "magnetic_order": "antiferromagnetic"}, "notes_on_the_results": {"notes": ["No mode is imaginary at the wavevectors that were calculated. Between them the interpolation dips to 16i cm⁻¹ in a few modes, which is probably its own error. Calculated directly at q = (1/8, 3/8, 1/8), where it gave 13i, the lowest mode is 29 cm⁻¹.", "The zone's boundary is listed only where a wave doubles the cell. The softest mode there has 56% of its kinetic energy on Gd, 30% on Zr and 14% on O.", "The displacements are unsettled and may be far off, and the sums at 50 to 200 K are less sure than the rest, since they rest on the longest waves, which the interpolation makes too soft.", "The forces are those of its calculated antiferromagnetic order at 0 K.", "The dispersion's lines are in the reciprocal axes of the conventional cell, and run from Γ up to the wave that doubles the primitive cell. A point with * is interpolated, which is least sure for the lowest branches, and can make a real mode imaginary. At ζ = 0 the longitudinal modes have their shift for that direction. Here the interpolation may well make the lowest modes too soft.", "The remaining notes are on the crystal's structure and ground state.", "Another structure of this formula, one from the Materials Project in space group Fd-3m, lies 99 meV per atom below the crystal."]}, "run_times": {"this_property": ["r²SCAN single point, 24 runs (11 atoms, spin-polarised): from 26 s (4×4×4 k-mesh) to 51 s (72 k-points) on 4 vCPUs (AMD EPYC), summing to 13 min.", "r²SCAN single point, 84 runs (spin-polarised): from 18 s (22 atoms, 32 k-points) to 2.2 min (88 atoms, 9 k-points) on 16 vCPUs (AMD EPYC), summing to 58 min.", "PBEsol single point, 2 runs (11 atoms, spin-polarised): 11 s (48 k-points) and 51 s (240 k-points) on 4 vCPUs (AMD EPYC).", "PBEsol relaxation (11 atoms, 48 k-points, spin-polarised, 9 steps): 32 s on 4 vCPUs (AMD EPYC).", "PBEsol single point with band energies, 2 runs (11 atoms, 240 k-points, spin-polarised): 17 s (bands at 10 k-points) and 24 s (bands at 104 k-points) on 16 vCPUs (AMD EPYC).", "PBEsol DFPT permittivity and Born charges with their ground state (11 atoms, 48 k-points, further k-points of its own for the field's response, spin-polarised): 24 s on 16 vCPUs (AMD EPYC).", "phonopy, phonon spectrum and thermal properties from given force constants (11 atoms): 4 s on 4 vCPUs (AMD EPYC).", "phonopy, phonon density of states from given force constants (11 atoms): 3 s on 4 vCPUs (AMD EPYC).", "phonopy, phonon dispersion from given force constants (11 atoms): 2 s on 4 vCPUs (AMD EPYC).", "Together these used 17 vCPU-hours."]}}